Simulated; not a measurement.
{"material": "amorphous B₂Ti₂O₇ on GaN", "family": "amorphous insulators on GaN and silicon carbide", "design": {"channel": "GaN", "host": "B", "guest": "Ti", "share": 0.5, "nitrogen": 0}, "what": "one periodic stack of amorphous B₂Ti₂O₇ and GaN(0001), with two interfaces", "formula": "Ga120Ti22B22H18N120O86", "method": "Quenched from the melt with the learned potential PET-MAD, and partly relaxed in r²SCAN with the channel's inner planes held. The barriers use this stack's line-up, HSE06 edges for the channel, and dielectric-dependent PBE0 edges for the vibrating glass. The channel is two mirrored halves, whose backs are capped with hydrogen and face each other across a gap.", "check_against_measurements": {"summary": "Barriers for holes were compared with 18 photoemission values from three groups, mostly of simple oxides on GaN. A change of insulator within one group's values was 0.63 eV off, against 1.03 eV for predicting no change, but among the metal oxides alone it was hardly better than predicting no change. Barriers for electrons failed the same check (1.6 eV off, no better than no change), and oxynitrides, the interface's own dipole and the other properties are unchecked.", "properties": {"barrier for holes": {"bar": "missed, with an error in a change of 0.63 eV, where 0.5 was allowed and predicting no change gives 1.03", "least_change_taken_as_resolved": "0.65 eV"}}, "failed": {"barrier for electrons": "an error in a change of 1.63 eV, against a bar of 0.50 and 1.60 for predicting no change"}}, "known_limit": "Against 12 measured cases on GaN and SiC, ten of this method's conduction edges were within about 0.8 eV, as often high as low. MgO's was about 3 eV too low, and that of an oxide of Al and Ti 1.5 eV too high. So a change in the barrier for electrons between insulators was no better than predicting none.", "caveats": ["By our own rule, a cell is partly crystallised if its cations' strongest Bragg peak is over half a perfect crystal's. Glassy ones have 0.15 to 0.4 of it, and some lie between.", "The hybrid's gaps of these glasses can miss those of real films by about 2 eV either way. Silica's is 9.9 eV against a measured 8.9 (Afanas'ev and Stesmans, 2000), and MgO's barriers on GaN are 2.3 eV for holes and 0.1 for electrons, against a measured 1.2 and 2.8 (Supardan and colleagues, 2019)."], "against_photoemission": "This very pair wasn't compared. In the check's TiO₂ on GaN, the insulator's conduction edge over the channel's valence edge is 0.53 eV above one group's measured value, and the barrier for holes is 0.34 eV above one group's measured value. This design may miss by another amount.", "quench_ps": 13.8, "partly_crystallised": false, "strongest_bragg_peak_of_the_cations": 0.247, "barriers_ev": {"electrons": 1.219, "holes": 1.799}, "r2scan_gap_at_one_k_point_ev": 2.158, "largest_force_left_ev_angstrom": 0.08, "structure_from_learned_potential": {"lattice_angstrom": [[9.567, 5.524, 0.0], [-9.567, 5.524, 0.0], [0.0, 0.0, 46.728]], "sites_fractional": [["Ga", 0.9937, 0.4956, 0.6026], ["Ga", 0.1636, 0.8306, 0.5998], ["Ga", 0.9984, 0.999, 0.5974], ["Ga", 0.1696, 0.3273, 0.601], ["Ga", 0.3254, 0.6605, 0.602], ["Ga", 0.3304, 0.1637, 0.6007], ["Ga", 0.499, 0.4983, 0.6008], ["Ga", 0.663, 0.8308, 0.598], ["Ga", 0.4989, 0.9989, 0.5995], ["Ga", 0.6679, 0.3316, 0.6032], ["Ga", 0.8288, 0.6649, 0.5988], ["Ga", 0.8389, 0.169, 0.6006], ["N", 0.1603, 0.6617, 0.5877], ["N", 0.3313, 0.9965, 0.5861], ["N", 0.1665, 0.162, 0.5849], ["N", 0.333, 0.499, 0.5875], ["N", 0.4924, 0.8277, 0.5868], ["N", 0.5004, 0.3305, 0.5884], ["N", 0.6633, 0.6646, 0.5854], ["N", 0.8304, 0.9984, 0.5861], ["N", 0.6685, 0.1653, 0.5874], ["N", 0.8295, 0.4982, 0.587], ["N", 0.9978, 0.8301, 0.5857], ["N", 0.0063, 0.336, 0.587], ["Ga", 0.1655, 0.6654, 0.5456], ["Ga", 0.3328, 0.9996, 0.5448], ["Ga", 0.1674, 0.1667, 0.5441], ["Ga", 0.3334, 0.5001, 0.5455], ["Ga", 0.4981, 0.8321, 0.545], ["Ga", 0.5006, 0.3329, 0.5459], ["Ga", 0.6662, 0.666, 0.5443], ["Ga", 0.8329, 0.0003, 0.5445], ["Ga", 0.6673, 0.167, 0.5454], ["Ga", 0.8329, 0.4993, 0.5453], ["Ga", 0.0, 0.8327, 0.5444], ["Ga", 0.0016, 0.3343, 0.5454], ["N", 0.0, 0.5, 0.5312], ["N", 0.1667, 0.8333, 0.5312], ["N", 0.0, 0.0, 0.5312], ["N", 0.1667, 0.3333, 0.5312], ["N", 0.3333, 0.6667, 0.5312], ["N", 0.3333, 0.1667, 0.5312], ["N", 0.5, 0.5, 0.5312], ["N", 0.6667, 0.8333, 0.5312], ["N", 0.5, 0.0, 0.5312], ["N", 0.6667, 0.3333, 0.5312], ["N", 0.8333, 0.6667, 0.5312], ["N", 0.8333, 0.1667, 0.5312], ["Ga", 0.0, 0.5, 0.4893], ["Ga", 0.1667, 0.8333, 0.4893], ["Ga", 0.0, 0.0, 0.4893], ["Ga", 0.1667, 0.3333, 0.4893], ["Ga", 0.3333, 0.6667, 0.4893], ["Ga", 0.3333, 0.1667, 0.4893], ["Ga", 0.5, 0.5, 0.4893], ["Ga", 0.6667, 0.8333, 0.4893], ["Ga", 0.5, 0.0, 0.4893], ["Ga", 0.6667, 0.3333, 0.4893], ["Ga", 0.8333, 0.6667, 0.4893], ["Ga", 0.8333, 0.1667, 0.4893], ["N", 0.1667, 0.6667, 0.4756], ["N", 0.3333, 1.0, 0.4756], ["N", 0.1667, 0.1667, 0.4756], ["N", 0.3333, 0.5, 0.4756], ["N", 0.5, 0.8333, 0.4756], ["N", 0.5, 0.3333, 0.4756], ["N", 0.6667, 0.6667, 0.4756], ["N", 0.8333, 1.0, 0.4756], ["N", 0.6667, 0.1667, 0.4756], ["N", 0.8333, 0.5, 0.4756], ["N", 0.0, 0.8333, 0.4756], ["N", 1.0, 0.3333, 0.4756], ["Ga", 0.1667, 0.6667, 0.4337], ["Ga", 0.3333, 1.0, 0.4337], ["Ga", 0.1667, 0.1667, 0.4337], ["Ga", 0.3333, 0.5, 0.4337], ["Ga", 0.5, 0.8333, 0.4337], ["Ga", 0.5, 0.3333, 0.4337], ["Ga", 0.6667, 0.6667, 0.4337], ["Ga", 0.8333, 1.0, 0.4337], ["Ga", 0.6667, 0.1667, 0.4337], ["Ga", 0.8333, 0.5, 0.4337], ["Ga", 0.0, 0.8333, 0.4337], ["Ga", 1.0, 0.3333, 0.4337], ["N", 0.0, 0.5, 0.42], ["N", 0.1667, 0.8333, 0.42], ["N", 0.0, 0.0, 0.42], ["N", 0.1667, 0.3333, 0.42], ["N", 0.3333, 0.6667, 0.42], ["N", 0.3333, 0.1667, 0.42], ["N", 0.5, 0.5, 0.42], ["N", 0.6667, 0.8333, 0.42], ["N", 0.5, 0.0, 0.42], ["N", 0.6667, 0.3333, 0.42], ["N", 0.8333, 0.6667, 0.42], ["N", 0.8333, 0.1667, 0.42], ["Ga", 0.0, 0.5, 0.3781], ["Ga", 0.1667, 0.8333, 0.3781], ["Ga", 0.0, 0.0, 0.3781], ["Ga", 0.1667, 0.3333, 0.3781], ["Ga", 0.3333, 0.6667, 0.3781], ["Ga", 0.3333, 0.1667, 0.3781], ["Ga", 0.5, 0.5, 0.3781], ["Ga", 0.6667, 0.8333, 0.3781], ["Ga", 0.5, 0.0, 0.3781], ["Ga", 0.6667, 0.3333, 0.3781], ["Ga", 0.8333, 0.6667, 0.3781], ["Ga", 0.8333, 0.1667, 0.3781], ["N", 0.1667, 0.6667, 0.3644], ["N", 0.3333, 1.0, 0.3644], ["N", 0.1667, 0.1667, 0.3644], ["N", 0.3333, 0.5, 0.3644], ["N", 0.5, 0.8333, 0.3644], ["N", 0.5, 0.3333, 0.3644], ["N", 0.6667, 0.6667, 0.3644], ["N", 0.8333, 1.0, 0.3644], ["N", 0.6667, 0.1667, 0.3644], ["N", 0.8333, 0.5, 0.3644], ["N", 0.0, 0.8333, 0.3644], ["N", 1.0, 0.3333, 0.3644], ["H", 0.3333, 1.0, 0.3426], ["H", 0.1667, 0.1667, 0.3426], ["H", 0.3333, 0.5, 0.3426], ["H", 0.5, 0.8333, 0.3426], ["H", 0.6667, 0.6667, 0.3426], ["H", 0.6667, 0.1667, 0.3426], ["H", 0.8333, 0.5, 0.3426], ["H", 0.0, 0.8333, 0.3426], ["H", 1.0, 0.3333, 0.3426], ["Ga", 0.9963, 0.4948, 0.0013], ["Ga", 0.1617, 0.8294, 0.9998], ["Ga", 0.9948, 0.9942, 0.0009], ["Ga", 0.1648, 0.3311, 0.0019], ["Ga", 0.3309, 0.664, 0.9995], ["Ga", 0.3295, 0.1624, 0.9999], ["Ga", 0.5012, 0.4963, 0.9987], ["Ga", 0.6621, 0.831, 0.0004], ["Ga", 0.4948, 0.0053, 0.0009], ["Ga", 0.6676, 0.3304, 0.0001], ["Ga", 0.8306, 0.6623, 0.0016], ["Ga", 0.833, 0.1629, 0.0014], ["N", 0.1633, 0.6631, 0.0133], ["N", 0.3237, 0.9948, 0.0148], ["N", 0.163, 0.1625, 0.0136], ["N", 0.3364, 0.4991, 0.0132], ["N", 0.4945, 0.8347, 0.0128], ["N", 0.4989, 0.3284, 0.013], ["N", 0.6637, 0.6637, 0.0136], ["N", 0.8294, 0.9948, 0.0144], ["N", 0.6679, 0.1661, 0.0142], ["N", 0.8322, 0.4976, 0.0148], ["N", 0.9961, 0.8287, 0.0147], ["N", 0.9987, 0.3309, 0.0148], ["Ga", 0.1664, 0.6667, 0.0553], ["Ga", 0.3317, 0.9992, 0.0558], ["Ga", 0.1664, 0.1657, 0.0555], ["Ga", 0.3346, 0.5004, 0.0553], ["Ga", 0.4991, 0.8337, 0.0551], ["Ga", 0.5, 0.3328, 0.0551], ["Ga", 0.6662, 0.6661, 0.0554], ["Ga", 0.8329, 0.9991, 0.0558], ["Ga", 0.667, 0.167, 0.0557], ["Ga", 0.8333, 0.4998, 0.056], ["Ga", 1.0, 0.8328, 0.0559], ["Ga", 0.9998, 0.3331, 0.0561], ["N", 0.0, 0.5, 0.0693], ["N", 0.1667, 0.8333, 0.0693], ["N", 0.0, 0.0, 0.0693], ["N", 0.1667, 0.3333, 0.0693], ["N", 0.3333, 0.6667, 0.0693], ["N", 0.3333, 0.1667, 0.0693], ["N", 0.5, 0.5, 0.0693], ["N", 0.6667, 0.8333, 0.0693], ["N", 0.5, 0.0, 0.0693], ["N", 0.6667, 0.3333, 0.0693], ["N", 0.8333, 0.6667, 0.0693], ["N", 0.8333, 0.1667, 0.0693], ["Ga", 0.0, 0.5, 0.1112], ["Ga", 0.1667, 0.8333, 0.1112], ["Ga", 0.0, 0.0, 0.1112], ["Ga", 0.1667, 0.3333, 0.1112], ["Ga", 0.3333, 0.6667, 0.1112], ["Ga", 0.3333, 0.1667, 0.1112], ["Ga", 0.5, 0.5, 0.1112], ["Ga", 0.6667, 0.8333, 0.1112], ["Ga", 0.5, 0.0, 0.1112], ["Ga", 0.6667, 0.3333, 0.1112], ["Ga", 0.8333, 0.6667, 0.1112], ["Ga", 0.8333, 0.1667, 0.1112], ["N", 0.1667, 0.6667, 0.1249], ["N", 0.3333, 1.0, 0.1249], ["N", 0.1667, 0.1667, 0.1249], ["N", 0.3333, 0.5, 0.1249], ["N", 0.5, 0.8333, 0.1249], ["N", 0.5, 0.3333, 0.1249], ["N", 0.6667, 0.6667, 0.1249], ["N", 0.8333, 1.0, 0.1249], ["N", 0.6667, 0.1667, 0.1249], ["N", 0.8333, 0.5, 0.1249], ["N", 0.0, 0.8333, 0.1249], ["N", 1.0, 0.3333, 0.1249], ["Ga", 0.1667, 0.6667, 0.1667], ["Ga", 0.3333, 1.0, 0.1667], ["Ga", 0.1667, 0.1667, 0.1667], ["Ga", 0.3333, 0.5, 0.1667], ["Ga", 0.5, 0.8333, 0.1667], ["Ga", 0.5, 0.3333, 0.1667], ["Ga", 0.6667, 0.6667, 0.1667], ["Ga", 0.8333, 1.0, 0.1667], ["Ga", 0.6667, 0.1667, 0.1667], ["Ga", 0.8333, 0.5, 0.1667], ["Ga", 0.0, 0.8333, 0.1667], ["Ga", 1.0, 0.3333, 0.1667], ["N", 0.0, 0.5, 0.1804], ["N", 0.1667, 0.8333, 0.1804], ["N", 0.0, 0.0, 0.1804], ["N", 0.1667, 0.3333, 0.1804], ["N", 0.3333, 0.6667, 0.1804], ["N", 0.3333, 0.1667, 0.1804], ["N", 0.5, 0.5, 0.1804], ["N", 0.6667, 0.8333, 0.1804], ["N", 0.5, 0.0, 0.1804], ["N", 0.6667, 0.3333, 0.1804], ["N", 0.8333, 0.6667, 0.1804], ["N", 0.8333, 0.1667, 0.1804], ["Ga", 0.0, 0.5, 0.2223], ["Ga", 0.1667, 0.8333, 0.2223], ["Ga", 0.0, 0.0, 0.2223], ["Ga", 0.1667, 0.3333, 0.2223], ["Ga", 0.3333, 0.6667, 0.2223], ["Ga", 0.3333, 0.1667, 0.2223], ["Ga", 0.5, 0.5, 0.2223], ["Ga", 0.6667, 0.8333, 0.2223], ["Ga", 0.5, 0.0, 0.2223], ["Ga", 0.6667, 0.3333, 0.2223], ["Ga", 0.8333, 0.6667, 0.2223], ["Ga", 0.8333, 0.1667, 0.2223], ["N", 0.1667, 0.6667, 0.236], ["N", 0.3333, 1.0, 0.236], ["N", 0.1667, 0.1667, 0.236], ["N", 0.3333, 0.5, 0.236], ["N", 0.5, 0.8333, 0.236], ["N", 0.5, 0.3333, 0.236], ["N", 0.6667, 0.6667, 0.236], ["N", 0.8333, 1.0, 0.236], ["N", 0.6667, 0.1667, 0.236], ["N", 0.8333, 0.5, 0.236], ["N", 0.0, 0.8333, 0.236], ["N", 1.0, 0.3333, 0.236], ["H", 0.3333, 1.0, 0.2578], ["H", 0.1667, 0.1667, 0.2578], ["H", 0.3333, 0.5, 0.2578], ["H", 0.5, 0.8333, 0.2578], ["H", 0.6667, 0.6667, 0.2578], ["H", 0.6667, 0.1667, 0.2578], ["H", 0.8333, 0.5, 0.2578], ["H", 0.0, 0.8333, 0.2578], ["H", 1.0, 0.3333, 0.2578], ["O", 0.2851, 0.6371, 0.6413], ["O", 0.2745, 0.4258, 0.9174], ["O", 0.5187, 0.1299, 0.7938], ["B", 0.9887, 0.021, 0.7637], ["O", 0.2608, 0.5476, 0.8659], ["O", 0.8434, 0.2851, 0.6764], ["O", 0.8412, 0.6573, 0.961], ["O", 0.8426, 0.4019, 0.8053], ["Ti", 0.8614, 0.1174, 0.9273], ["O", 0.0818, 0.3336, 0.6707], ["O", 0.5396, 0.3441, 0.8383], ["O", 0.949, 0.7055, 0.6936], ["B", 0.5049, 0.6195, 0.8032], ["O", 0.4848, 0.0841, 0.9671], ["Ti", 0.7159, 0.6182, 0.7692], ["Ti", 0.2163, 0.0491, 0.7153], ["O", 0.0159, 0.3376, 0.7196], ["O", 0.8376, 0.1498, 0.9628], ["O", 0.1478, 0.8544, 0.7228], ["O", 0.7259, 0.7226, 0.8744], ["O", 0.3699, 0.5937, 0.8051], ["O", 0.9294, 0.8053, 0.9061], ["O", 0.698, 0.9756, 0.6874], ["O", 0.217, 0.0846, 0.8409], ["O", 0.8507, 0.6921, 0.7962], ["Ti", 0.2586, 0.6339, 0.7825], ["O", 0.938, 0.1107, 0.6817], ["B", 0.1083, 0.3763, 0.6986], ["O", 0.1317, 0.5557, 0.9058], ["O", 0.3077, 0.6155, 0.7463], ["O", 0.0663, 0.5825, 0.8586], ["B", 0.8709, 0.6968, 0.8251], ["O", 0.3171, 0.1601, 0.959], ["O", 0.7322, 0.9361, 0.9195], ["O", 0.537, 0.5264, 0.6395], ["O", 0.0182, 0.0014, 0.637], ["O", 0.4836, 0.9793, 0.6394], ["Ti", 0.6394, 0.6651, 0.6619], ["B", 0.2755, 0.4913, 0.7345], ["O", 0.2487, 0.48, 0.7046], ["B", 0.0359, 0.2428, 0.8488], ["O", 0.8297, 0.2404, 0.9076], ["O", 0.8939, 0.178, 0.6373], ["B", 0.8165, 0.6557, 0.7068], ["O", 0.5749, 0.6114, 0.8269], ["Ti", 0.3606, 0.2429, 0.8571], ["O", 0.9514, 0.4652, 0.6409], ["Ti", 0.1771, 0.4939, 0.9387], ["O", 0.4711, 0.0014, 0.7366], ["B", 0.151, 0.5609, 0.8768], ["O", 0.3947, 0.0634, 0.9216], ["O", 0.1336, 0.6549, 0.6971], ["Ti", 0.5262, 0.2952, 0.7997], ["O", 0.7, 0.3185, 0.6415], ["B", 0.815, 0.3499, 0.8993], ["O", 0.8353, 0.8634, 0.6796], ["O", 0.0724, 0.0661, 0.7404], ["Ti", 0.0457, 0.0069, 0.828], ["B", 0.7574, 0.0061, 0.762], ["O", 0.6989, 0.5929, 0.6907], ["O", 0.7003, 0.714, 0.9246], ["Ti", 0.4858, 0.9759, 0.7738], ["O", 0.975, 0.4614, 0.9607], ["B", 0.8235, 0.9792, 0.6828], ["Ti", 0.6243, 0.5472, 0.8583], ["Ti", 0.9034, 0.4416, 0.8431], ["O", 0.8056, 0.5779, 0.8419], ["B", 0.2834, 0.4392, 0.8632], ["O", 0.3472, 0.1256, 0.639], ["O", 0.5264, 0.4778, 0.9597], ["Ti", 0.3257, 0.9842, 0.6594], ["B", 0.0836, 0.7382, 0.7059], ["O", 0.8382, 0.4532, 0.9196], ["B", 0.3763, 0.1285, 0.8991], ["O", 0.9685, 0.1011, 0.8443], ["O", 0.8469, 0.9525, 0.766], ["O", 0.6283, 0.4329, 0.7749], ["O", 0.264, 0.3829, 0.7502], ["O", 0.4932, 0.6971, 0.6798], ["B", 0.849, 0.4279, 0.9484], ["O", 0.6438, 0.8237, 0.6376], ["O", 0.5747, 0.653, 0.7775], ["Ti", 0.9867, 0.8209, 0.9448], ["O", 0.2902, 0.6308, 0.9608], ["O", 0.1444, 0.9836, 0.6782], ["B", 0.506, 0.103, 0.716], ["O", 0.23, 0.2906, 0.6355], ["O", 0.408, 0.4405, 0.8652], ["O", 0.961, 0.8243, 0.8368], ["O", 0.0673, 0.5222, 0.7845], ["O", 0.6253, 0.8055, 0.9624], ["Ti", 0.1392, 0.1713, 0.6639], ["B", 0.9236, 0.4378, 0.781], ["Ti", 0.2885, 0.6542, 0.6789], ["O", 0.2323, 0.2141, 0.6969], ["O", 0.3506, 0.2737, 0.7977], ["O", 0.4332, 0.1386, 0.8732], ["O", 0.3287, 0.8183, 0.7865], ["B", 0.7931, 0.7553, 0.8996], ["O", 0.3377, 0.158, 0.7465], ["B", 0.6826, 0.8217, 0.9367], ["O", 0.613, 0.4738, 0.9001], ["Ti", 0.9817, 0.8432, 0.6569], ["O", 0.9728, 0.9579, 0.9619], ["O", 0.0708, 0.0673, 0.7887], ["Ti", 0.8226, 0.2699, 0.7249], ["Ti", 0.2162, 0.2552, 0.9307], ["O", 0.1385, 0.8295, 0.9604], ["O", 0.3976, 0.0814, 0.697], ["O", 0.829, 0.7034, 0.638], ["O", 0.1581, 0.3307, 0.9626], ["Ti", 0.2437, 0.2202, 0.7649], ["O", 0.6364, 0.9488, 0.777], ["O", 0.811, 0.6687, 0.7355], ["Ti", 0.5513, 0.878, 0.664], ["O", 0.1779, 0.3024, 0.8568], ["O", 0.8603, 0.3902, 0.7549], ["B", 0.3965, 0.0989, 0.9496], ["O", 0.3795, 0.8443, 0.6816], ["Ti", 0.666, 0.5183, 0.9358], ["B", 0.8292, 0.3611, 0.6519], ["O", 0.3023, 0.2001, 0.9003], ["O", 0.1535, 0.8373, 0.6403], ["O", 0.7809, 0.3631, 0.8723], ["O", 0.7962, 0.1168, 0.7441], ["O", 0.9728, 0.3179, 0.8455], ["O", 0.6362, 0.2137, 0.7151], ["O", 0.7203, 0.3806, 0.9614], ["B", 0.9285, 0.2283, 0.6651], ["O", 0.0413, 0.159, 0.918]]}, "structure_after_r2scan": {"lattice_angstrom": [[9.567, 5.524, 0.0], [-9.567, 5.524, 0.0], [0.0, 0.0, 46.728]], "sites_fractional": [["Ga", 0.9965, 0.499, 0.6022], ["Ga", 0.1671, 0.8345, 0.6001], ["Ga", 0.0018, 0.0029, 0.5974], ["Ga", 0.1723, 0.3309, 0.6007], ["Ga", 0.329, 0.6651, 0.6018], ["Ga", 0.3342, 0.1677, 0.6002], ["Ga", 0.5026, 0.5022, 0.601], ["Ga", 0.6658, 0.8342, 0.598], ["Ga", 0.502, 0.0022, 0.5993], ["Ga", 0.6714, 0.3347, 0.603], ["Ga", 0.8323, 0.6692, 0.5989], ["Ga", 0.8423, 0.1723, 0.6008], ["N", 0.1633, 0.6655, 0.5878], ["N", 0.3342, 0.9996, 0.5861], ["N", 0.1696, 0.1656, 0.5848], ["N", 0.3361, 0.5027, 0.5877], ["N", 0.4958, 0.8312, 0.5866], ["N", 0.504, 0.3348, 0.5883], ["N", 0.6666, 0.6683, 0.5855], ["N", 0.8336, 0.0018, 0.5862], ["N", 0.6718, 0.1684, 0.5874], ["N", 0.8323, 0.5021, 0.5869], ["N", 0.0015, 0.8342, 0.5858], ["N", 0.0087, 0.3392, 0.5869], ["Ga", 0.1658, 0.666, 0.5456], ["Ga", 0.3331, 0.9998, 0.5448], ["Ga", 0.1676, 0.1671, 0.544], ["Ga", 0.3338, 0.5006, 0.5455], ["Ga", 0.4985, 0.8326, 0.5449], ["Ga", 0.5013, 0.3337, 0.5458], ["Ga", 0.6666, 0.6665, 0.5444], ["Ga", 0.8333, 0.0008, 0.5445], ["Ga", 0.6678, 0.1674, 0.5454], ["Ga", 0.8331, 0.4999, 0.5453], ["Ga", 0.0004, 0.8332, 0.5445], ["Ga", 0.0018, 0.3348, 0.5453], ["N", 0.0, 0.5, 0.5312], ["N", 0.1667, 0.8333, 0.5312], ["N", 0.0, 0.0, 0.5312], ["N", 0.1667, 0.3333, 0.5312], ["N", 0.3333, 0.6667, 0.5312], ["N", 0.3333, 0.1667, 0.5312], ["N", 0.5, 0.5, 0.5312], ["N", 0.6667, 0.8333, 0.5312], ["N", 0.5, 0.0, 0.5312], ["N", 0.6667, 0.3333, 0.5312], ["N", 0.8333, 0.6667, 0.5312], ["N", 0.8333, 0.1667, 0.5312], ["Ga", 0.0, 0.5, 0.4893], ["Ga", 0.1667, 0.8333, 0.4893], ["Ga", 0.0, 0.0, 0.4893], ["Ga", 0.1667, 0.3333, 0.4893], ["Ga", 0.3333, 0.6667, 0.4893], ["Ga", 0.3333, 0.1667, 0.4893], ["Ga", 0.5, 0.5, 0.4893], ["Ga", 0.6667, 0.8333, 0.4893], ["Ga", 0.5, 0.0, 0.4893], ["Ga", 0.6667, 0.3333, 0.4893], ["Ga", 0.8333, 0.6667, 0.4893], ["Ga", 0.8333, 0.1667, 0.4893], ["N", 0.1667, 0.6667, 0.4756], ["N", 0.3333, 1.0, 0.4756], ["N", 0.1667, 0.1667, 0.4756], ["N", 0.3333, 0.5, 0.4756], ["N", 0.5, 0.8333, 0.4756], ["N", 0.5, 0.3333, 0.4756], ["N", 0.6667, 0.6667, 0.4756], ["N", 0.8333, 1.0, 0.4756], ["N", 0.6667, 0.1667, 0.4756], ["N", 0.8333, 0.5, 0.4756], ["N", 0.0, 0.8333, 0.4756], ["N", 1.0, 0.3333, 0.4756], ["Ga", 0.1667, 0.6667, 0.4337], ["Ga", 0.3333, 1.0, 0.4337], ["Ga", 0.1667, 0.1667, 0.4337], ["Ga", 0.3333, 0.5, 0.4337], ["Ga", 0.5, 0.8333, 0.4337], ["Ga", 0.5, 0.3333, 0.4337], ["Ga", 0.6667, 0.6667, 0.4337], ["Ga", 0.8333, 1.0, 0.4337], ["Ga", 0.6667, 0.1667, 0.4337], ["Ga", 0.8333, 0.5, 0.4337], ["Ga", 0.0, 0.8333, 0.4337], ["Ga", 1.0, 0.3333, 0.4337], ["N", 0.0, 0.5, 0.42], ["N", 0.1667, 0.8333, 0.42], ["N", 0.0, 0.0, 0.42], ["N", 0.1667, 0.3333, 0.42], ["N", 0.3333, 0.6667, 0.42], ["N", 0.3333, 0.1667, 0.42], ["N", 0.5, 0.5, 0.42], ["N", 0.6667, 0.8333, 0.42], ["N", 0.5, 0.0, 0.42], ["N", 0.6667, 0.3333, 0.42], ["N", 0.8333, 0.6667, 0.42], ["N", 0.8333, 0.1667, 0.42], ["Ga", 0.0, 0.5, 0.3781], ["Ga", 0.1667, 0.8333, 0.3781], ["Ga", 0.0, 0.0, 0.3781], ["Ga", 0.1667, 0.3333, 0.3781], ["Ga", 0.3333, 0.6667, 0.3781], ["Ga", 0.3333, 0.1667, 0.3781], ["Ga", 0.5, 0.5, 0.3781], ["Ga", 0.6667, 0.8333, 0.3781], ["Ga", 0.5, 0.0, 0.3781], ["Ga", 0.6667, 0.3333, 0.3781], ["Ga", 0.8333, 0.6667, 0.3781], ["Ga", 0.8333, 0.1667, 0.3781], ["N", 0.1667, 0.6667, 0.3644], ["N", 0.3333, 1.0, 0.3644], ["N", 0.1667, 0.1667, 0.3644], ["N", 0.3333, 0.5, 0.3644], ["N", 0.5, 0.8333, 0.3644], ["N", 0.5, 0.3333, 0.3644], ["N", 0.6667, 0.6667, 0.3644], ["N", 0.8333, 1.0, 0.3644], ["N", 0.6667, 0.1667, 0.3644], ["N", 0.8333, 0.5, 0.3644], ["N", 0.0, 0.8333, 0.3644], ["N", 1.0, 0.3333, 0.3644], ["H", 0.3333, 1.0, 0.3426], ["H", 0.1667, 0.1667, 0.3426], ["H", 0.3333, 0.5, 0.3426], ["H", 0.5, 0.8333, 0.3426], ["H", 0.6667, 0.6667, 0.3426], ["H", 0.6667, 0.1667, 0.3426], ["H", 0.8333, 0.5, 0.3426], ["H", 0.0, 0.8333, 0.3426], ["H", 1.0, 0.3333, 0.3426], ["Ga", 0.9978, 0.4971, 0.0015], ["Ga", 0.1635, 0.8322, 0.9998], ["Ga", 0.9957, 0.9967, 0.0009], ["Ga", 0.1663, 0.3342, 0.0017], ["Ga", 0.3325, 0.6668, 0.9995], ["Ga", 0.3311, 0.1649, 0.9999], ["Ga", 0.5033, 0.4987, 0.9981], ["Ga", 0.6632, 0.8335, 1.0], ["Ga", 0.4961, 0.0077, 0.0007], ["Ga", 0.6692, 0.3324, 0.9997], ["Ga", 0.8326, 0.6647, 0.0015], ["Ga", 0.8347, 0.1651, 0.001], ["N", 0.1647, 0.6655, 0.0133], ["N", 0.3254, 0.9975, 0.0148], ["N", 0.1644, 0.1653, 0.0134], ["N", 0.3385, 0.5018, 0.013], ["N", 0.4962, 0.8373, 0.0126], ["N", 0.5009, 0.3313, 0.0128], ["N", 0.6652, 0.6661, 0.0132], ["N", 0.8301, 0.9971, 0.0143], ["N", 0.6696, 0.1681, 0.0139], ["N", 0.8335, 0.4995, 0.0148], ["N", 0.9977, 0.8313, 0.0146], ["N", 0.0, 0.3329, 0.0148], ["Ga", 0.1665, 0.667, 0.0553], ["Ga", 0.3318, 0.9995, 0.0559], ["Ga", 0.1665, 0.1661, 0.0555], ["Ga", 0.335, 0.5008, 0.0552], ["Ga", 0.4993, 0.8341, 0.055], ["Ga", 0.5003, 0.3333, 0.055], ["Ga", 0.6663, 0.6664, 0.0552], ["Ga", 0.8328, 0.9994, 0.0557], ["Ga", 0.6673, 0.1673, 0.0556], ["Ga", 0.8334, 0.5, 0.056], ["Ga", 0.0001, 0.833, 0.0559], ["Ga", 0.9998, 0.3332, 0.0561], ["N", 0.0, 0.5, 0.0693], ["N", 0.1667, 0.8333, 0.0693], ["N", 0.0, 0.0, 0.0693], ["N", 0.1667, 0.3333, 0.0693], ["N", 0.3333, 0.6667, 0.0693], ["N", 0.3333, 0.1667, 0.0693], ["N", 0.5, 0.5, 0.0693], ["N", 0.6667, 0.8333, 0.0693], ["N", 0.5, 0.0, 0.0693], ["N", 0.6667, 0.3333, 0.0693], ["N", 0.8333, 0.6667, 0.0693], ["N", 0.8333, 0.1667, 0.0693], ["Ga", 0.0, 0.5, 0.1112], ["Ga", 0.1667, 0.8333, 0.1112], ["Ga", 0.0, 0.0, 0.1112], ["Ga", 0.1667, 0.3333, 0.1112], ["Ga", 0.3333, 0.6667, 0.1112], ["Ga", 0.3333, 0.1667, 0.1112], ["Ga", 0.5, 0.5, 0.1112], ["Ga", 0.6667, 0.8333, 0.1112], ["Ga", 0.5, 0.0, 0.1112], ["Ga", 0.6667, 0.3333, 0.1112], ["Ga", 0.8333, 0.6667, 0.1112], ["Ga", 0.8333, 0.1667, 0.1112], ["N", 0.1667, 0.6667, 0.1249], ["N", 0.3333, 1.0, 0.1249], ["N", 0.1667, 0.1667, 0.1249], ["N", 0.3333, 0.5, 0.1249], ["N", 0.5, 0.8333, 0.1249], ["N", 0.5, 0.3333, 0.1249], ["N", 0.6667, 0.6667, 0.1249], ["N", 0.8333, 1.0, 0.1249], ["N", 0.6667, 0.1667, 0.1249], ["N", 0.8333, 0.5, 0.1249], ["N", 0.0, 0.8333, 0.1249], ["N", 1.0, 0.3333, 0.1249], ["Ga", 0.1667, 0.6667, 0.1667], ["Ga", 0.3333, 1.0, 0.1667], ["Ga", 0.1667, 0.1667, 0.1667], ["Ga", 0.3333, 0.5, 0.1667], ["Ga", 0.5, 0.8333, 0.1667], ["Ga", 0.5, 0.3333, 0.1667], ["Ga", 0.6667, 0.6667, 0.1667], ["Ga", 0.8333, 1.0, 0.1667], ["Ga", 0.6667, 0.1667, 0.1667], ["Ga", 0.8333, 0.5, 0.1667], ["Ga", 0.0, 0.8333, 0.1667], ["Ga", 1.0, 0.3333, 0.1667], ["N", 0.0, 0.5, 0.1804], ["N", 0.1667, 0.8333, 0.1804], ["N", 0.0, 0.0, 0.1804], ["N", 0.1667, 0.3333, 0.1804], ["N", 0.3333, 0.6667, 0.1804], ["N", 0.3333, 0.1667, 0.1804], ["N", 0.5, 0.5, 0.1804], ["N", 0.6667, 0.8333, 0.1804], ["N", 0.5, 0.0, 0.1804], ["N", 0.6667, 0.3333, 0.1804], ["N", 0.8333, 0.6667, 0.1804], ["N", 0.8333, 0.1667, 0.1804], ["Ga", 0.0, 0.5, 0.2223], ["Ga", 0.1667, 0.8333, 0.2223], ["Ga", 0.0, 0.0, 0.2223], ["Ga", 0.1667, 0.3333, 0.2223], ["Ga", 0.3333, 0.6667, 0.2223], ["Ga", 0.3333, 0.1667, 0.2223], ["Ga", 0.5, 0.5, 0.2223], ["Ga", 0.6667, 0.8333, 0.2223], ["Ga", 0.5, 0.0, 0.2223], ["Ga", 0.6667, 0.3333, 0.2223], ["Ga", 0.8333, 0.6667, 0.2223], ["Ga", 0.8333, 0.1667, 0.2223], ["N", 0.1667, 0.6667, 0.236], ["N", 0.3333, 1.0, 0.236], ["N", 0.1667, 0.1667, 0.236], ["N", 0.3333, 0.5, 0.236], ["N", 0.5, 0.8333, 0.236], ["N", 0.5, 0.3333, 0.236], ["N", 0.6667, 0.6667, 0.236], ["N", 0.8333, 1.0, 0.236], ["N", 0.6667, 0.1667, 0.236], ["N", 0.8333, 0.5, 0.236], ["N", 0.0, 0.8333, 0.236], ["N", 1.0, 0.3333, 0.236], ["H", 0.3333, 1.0, 0.2578], ["H", 0.1667, 0.1667, 0.2578], ["H", 0.3333, 0.5, 0.2578], ["H", 0.5, 0.8333, 0.2578], ["H", 0.6667, 0.6667, 0.2578], ["H", 0.6667, 0.1667, 0.2578], ["H", 0.8333, 0.5, 0.2578], ["H", 0.0, 0.8333, 0.2578], ["H", 1.0, 0.3333, 0.2578], ["O", 0.298, 0.6539, 0.6414], ["O", 0.2762, 0.4387, 0.9168], ["O", 0.5238, 0.145, 0.7953], ["B", 0.004, 0.0441, 0.7644], ["O", 0.2852, 0.5817, 0.8671], ["O", 0.8521, 0.296, 0.6765], ["O", 0.8469, 0.6619, 0.9611], ["O", 0.8876, 0.4406, 0.8051], ["Ti", 0.8743, 0.1307, 0.9267], ["O", 0.0901, 0.3451, 0.6701], ["O", 0.5534, 0.3696, 0.8388], ["O", 0.9621, 0.7204, 0.6927], ["B", 0.5357, 0.6449, 0.8018], ["O", 0.4861, 0.0901, 0.9672], ["Ti", 0.7425, 0.6289, 0.7695], ["Ti", 0.2308, 0.0676, 0.7149], ["O", 0.0267, 0.3466, 0.7192], ["O", 0.8491, 0.1617, 0.9622], ["O", 0.1623, 0.871, 0.7216], ["O", 0.7411, 0.7457, 0.8747], ["O", 0.4018, 0.6205, 0.803], ["O", 0.9426, 0.8177, 0.9061], ["O", 0.7064, 0.9879, 0.6868], ["O", 0.2415, 0.1204, 0.8407], ["O", 0.8825, 0.7127, 0.7955], ["Ti", 0.2892, 0.6554, 0.7796], ["O", 0.9466, 0.1218, 0.6819], ["B", 0.1179, 0.3867, 0.6981], ["O", 0.1441, 0.5759, 0.906], ["O", 0.3461, 0.6436, 0.7432], ["O", 0.0924, 0.6187, 0.8587], ["B", 0.8952, 0.7236, 0.8246], ["O", 0.3203, 0.168, 0.959], ["O", 0.7441, 0.9494, 0.9192], ["O", 0.5445, 0.5379, 0.6394], ["O", 0.0253, 0.0105, 0.6369], ["O", 0.488, 0.9843, 0.639], ["Ti", 0.6475, 0.6761, 0.6621], ["B", 0.2964, 0.5126, 0.7329], ["O", 0.258, 0.493, 0.7037], ["B", 0.0647, 0.2769, 0.8509], ["O", 0.8544, 0.2602, 0.9063], ["O", 0.9021, 0.1876, 0.6373], ["B", 0.8295, 0.6641, 0.7061], ["O", 0.6046, 0.6375, 0.8258], ["Ti", 0.3795, 0.2748, 0.8592], ["O", 0.9567, 0.4742, 0.6405], ["Ti", 0.181, 0.5078, 0.939], ["O", 0.4874, 0.028, 0.7372], ["B", 0.1728, 0.5923, 0.8773], ["O", 0.4024, 0.0769, 0.9213], ["O", 0.1423, 0.6658, 0.6974], ["Ti", 0.5341, 0.312, 0.8008], ["O", 0.7058, 0.3233, 0.6411], ["B", 0.8336, 0.3674, 0.8988], ["O", 0.8424, 0.8745, 0.6795], ["O", 0.0869, 0.0781, 0.7411], ["Ti", 0.0672, 0.0401, 0.8285], ["B", 0.769, 0.026, 0.7624], ["O", 0.7115, 0.6049, 0.6904], ["O", 0.7144, 0.7291, 0.925], ["Ti", 0.4995, 0.997, 0.7741], ["O", 0.9817, 0.4702, 0.9609], ["B", 0.8313, 0.9904, 0.6829], ["Ti", 0.6476, 0.573, 0.8579], ["Ti", 0.9322, 0.4739, 0.8436], ["O", 0.8307, 0.606, 0.8418], ["B", 0.3095, 0.4743, 0.8656], ["O", 0.3571, 0.1337, 0.6383], ["O", 0.5303, 0.485, 0.9587], ["Ti", 0.3348, 0.9959, 0.6596], ["B", 0.0959, 0.7527, 0.7057], ["O", 0.8473, 0.4632, 0.9199], ["B", 0.394, 0.1524, 0.8996], ["O", 0.995, 0.1349, 0.8461], ["O", 0.8628, 0.9783, 0.7664], ["O", 0.6504, 0.4443, 0.7766], ["O", 0.2776, 0.4041, 0.7494], ["O", 0.5028, 0.7086, 0.6799], ["B", 0.8553, 0.4357, 0.9486], ["O", 0.651, 0.8329, 0.6375], ["O", 0.6066, 0.673, 0.7762], ["Ti", 0.9913, 0.8283, 0.9452], ["O", 0.2975, 0.6434, 0.9607], ["O", 0.1556, 0.0002, 0.6778], ["B", 0.521, 0.1271, 0.716], ["O", 0.2346, 0.2953, 0.6351], ["O", 0.4349, 0.4775, 0.8665], ["O", 0.9761, 0.8555, 0.8356], ["O", 0.101, 0.5367, 0.78], ["O", 0.631, 0.8185, 0.9618], ["Ti", 0.1435, 0.1798, 0.6637], ["B", 0.9564, 0.4627, 0.7796], ["Ti", 0.2976, 0.6677, 0.6791], ["O", 0.2409, 0.2277, 0.6968], ["O", 0.3658, 0.3015, 0.7967], ["O", 0.4529, 0.1674, 0.8739], ["O", 0.3415, 0.8351, 0.7844], ["B", 0.8067, 0.772, 0.9001], ["O", 0.3541, 0.1833, 0.7457], ["B", 0.6929, 0.8351, 0.9367], ["O", 0.6341, 0.4934, 0.8994], ["Ti", 0.9909, 0.8529, 0.657], ["O", 0.9722, 0.962, 0.9621], ["O", 0.0861, 0.0983, 0.7894], ["Ti", 0.8356, 0.2888, 0.7249], ["Ti", 0.2266, 0.2718, 0.9314], ["O", 0.1447, 0.8387, 0.9604], ["O", 0.4112, 0.1001, 0.6967], ["O", 0.8386, 0.7156, 0.6377], ["O", 0.1655, 0.3443, 0.9625], ["Ti", 0.2587, 0.2429, 0.7643], ["O", 0.6484, 0.9673, 0.7777], ["O", 0.8281, 0.6699, 0.7351], ["Ti", 0.5582, 0.8877, 0.664], ["O", 0.2056, 0.3352, 0.8592], ["O", 0.8809, 0.4124, 0.7546], ["B", 0.4002, 0.1076, 0.9495], ["O", 0.3886, 0.8571, 0.6823], ["Ti", 0.6755, 0.5288, 0.9358], ["B", 0.8353, 0.3694, 0.6519], ["O", 0.3249, 0.2291, 0.9016], ["O", 0.16, 0.8476, 0.6404], ["O", 0.8038, 0.3864, 0.8718], ["O", 0.8013, 0.1332, 0.744], ["O", 0.0058, 0.3549, 0.8466], ["O", 0.6504, 0.2388, 0.7147], ["O", 0.7254, 0.3852, 0.9612], ["B", 0.9367, 0.2392, 0.6651], ["O", 0.0531, 0.1652, 0.9184]]}, "definitions": "The barrier for holes is the channel's valence edge less the insulator's, and that for electrons is the insulator's conduction edge less the channel's. By our own rule, the glass's valence edge passes over one filled level for every 20 anions, which in oxides usually puts it 0.2 to 0.7 eV under the highest, and with nitrogen can put it further. Its conduction edge passes over up to as many empty levels that are spread over fewer than ten atoms.", "run_times": ["r²SCAN and HSE06 on the channel's crystal (4 atoms): 11 s on 16 vCPUs (Intel Xeon).", "melt, quench and vibrations of the glass with PET-MAD, 6 runs (110 atoms): 1,914 to 2,860 s each on 4 vCPUs (AMD EPYC).", "r²SCAN relaxation of the glass in the DFT code, 6 runs (110 atoms): 242 to 987 s each on 16 vCPUs (AMD EPYC, Intel Xeon).", "levels of the glass in the DFT code, once with HSE06 and twice with dielectric-dependent PBE0, 6 runs (110 atoms): 272 to 730 s each on 16 vCPUs (AMD EPYC, Intel Xeon).", "melt and quench of the insulator on the channel with PET-MAD, 10 runs (298 atoms): 1,290 to 2,021 s each on 16 vCPUs (AMD EPYC).", "r²SCAN relaxation of the stack in the DFT code, 10 runs (388 atoms): 454 to 888 s each on 16 vCPUs (AMD EPYC)."]}